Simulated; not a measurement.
{"formula": "Lu2Ge2O7", "space_group": "Fd-3m", "property": "Seebeck coefficient against doping and temperature", "of": {"carriers": "electrons"}, "method": {"name": "Boltzmann equation at a constant relaxation time, on HSE06's bands with spin–orbit coupling, as our own script fitted them to its levels and r²SCAN's", "program": "The DFT code and BoltzTraP2 26.3.1", "known_error": "In our only tests with gaps over 1 eV in r²SCAN, on three oxides and TiCoSb, whose gaps reach 2.2 eV, it fell short of all 14 measured coefficients, typically by a third."}, "notes": ["BoltzTraP2 interpolated the bands from 84 k-points that symmetry leaves distinct, and misses further points near the edges by about 3 meV.", "Each mass is that of one parabolic band with as many electrons and the same conductivity or Seebeck coefficient.", "While one sign of carrier conducts, the coefficient depends on how the relaxation time changes with energy, and not on its length. The second set of values has scattering in proportion to the density of states, which in doped crystals missed measurements by more, nearly always falling short, and sometimes had the wrong sign.", "The highest power factor is sought among the dopings of 10¹⁷ to 10²¹ per cm³ that give the coefficient the carriers' own sign, and leave the Fermi level within 0.5 eV of the gap.", "Doping only moves the Fermi level in the static crystal's bands, which is crude at 10²¹ per cm³. Phonon drag and polarons are left out, and whether the crystal can be so doped or so heated isn't calculated.", "The remaining notes are on the crystal's structure and ground state.", "The gap in r²SCAN is typically 20 to 30% too narrow, by our tests."], "caution": "Some of these results are doubtful; see the notes after them.", "structure": {"origin_choice": 2, "cell": {"a": 9.815}, "sites": [["Lu", "16c", 0, 0, 0], ["Ge", "16d", 0.5, 0.5, 0.5], ["O", "8a", 0.125, 0.125, 0.125], ["O", "48f", 0.4218, 0.125, 0.125]], "relaxed_in": "r²SCAN", "starting_structure": "a guess, made by putting other elements into another crystal's structure, and relaxing or resizing it with learned potentials"}, "values": {"net_doping_per_cm3": [1e+18, 1e+19, 1e+20, 1e+21], "seebeck_coefficient_microvolt_per_K": {"300 K": [-350, -165, -46, null], "600 K": [-439, -246, -89, null], "900 K": [-493, -298, -125, null]}, "seebeck_coefficient_with_scattering_by_density_of_states_microvolt_per_K": {"300 K": [-300, -126, -27, null], "600 K": [-390, -200, -56, null], "900 K": [-442, -248, -83, null]}, "conductivity_over_relaxation_time_1e18_per_ohm_m_s": {"300 K": [0.085, 0.84, 7.8, null], "600 K": [0.082, 0.82, 7.7, null], "900 K": [0.08, 0.79, 7.5, null]}, "fermi_level_above_the_conduction_band_bottom_eV": {"300 K": [-0.04, 0.04, 0.23, null], "600 K": [-0.13, 0.0, 0.22, null], "900 K": [-0.25, -0.06, 0.2, null]}, "conductivity_mass_in_electron_masses": {"300 K": [0.33, 0.34, 0.36, null], "600 K": [0.34, 0.34, 0.37, null], "900 K": [0.35, 0.36, 0.38, null]}, "seebeck_mass_in_electron_masses": {"300 K": [0.33, 0.33, 0.34, null], "600 K": [0.33, 0.33, 0.34, null], "900 K": [0.33, 0.33, 0.34, null]}, "highest_power_factor_over_relaxation_time_1e10_W_per_m_K2_s": {"300 K": 2.4, "600 K": 6.5, "900 K": 12}, "doping_at_that_power_factor_per_cm3": {"300 K": 2e+19, "600 K": 4e+19, "900 K": 9e+19}, "seebeck_coefficient_at_that_power_factor_microvolt_per_K": {"300 K": -131, "600 K": -135, "900 K": -134}, "gap_of_these_bands_eV": 5.28}, "ground_state": {"method": "r²SCAN", "program": "dft", "energy_above_hull_meV_per_atom": 0, "magnetic_order": "none"}, "notes_on_the_results": {"notes": ["The bands are r²SCAN's, corrected by a fit to HSE06's own levels at 57 k-points. Near the edges the fit misses a point that is left out of it by about 19 meV, on average.", "The bands have a gap of 5.28 eV, against a gap of 4.06 eV in r²SCAN with spin–orbit coupling.", "Within 0.3 eV of their bottom, the conduction bands have minima at Γ (one valley). Near the valence band's top the fit misses one of HSE06's own levels by 90 meV.", "A null Seebeck coefficient at one doping is where the Fermi level would lie over 0.5 eV beyond the gap, which wasn't calculated."]}, "run_times": {"this_property": ["r²SCAN+SOC single point with band energies, 6 runs (22 atoms, 4×4×4 k-mesh): from 13 s (bands at 4 k-points) to 49 s (bands at 45 k-points) on 16 vCPUs, summing to 3.0 min.", "Gaussian-process model of a hybrid's correction to the bands, 5 runs: 1 to 3 s each on 4 vCPUs (AMD EPYC), summing to 8 s.", "HSE06+SOC single point with band energies, 9 runs (22 atoms, 16 k-points, bands at 6 k-points, light settings): 96 s to 2.6 min each on 32 vCPUs (Intel Xeon), summing to 18 min.", "BoltzTraP2, band interpolation and Boltzmann transport (22 atoms, 11 bands, 84 irreducible k-points): 5 s on 4 vCPUs (AMD EPYC).", "BoltzTraP2, band interpolation and search for valleys (22 atoms, 11 bands, 84 irreducible k-points): 2 s on 4 vCPUs (AMD EPYC).", "Together these used 11 vCPU-hours."]}}